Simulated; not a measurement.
{"formula": "Y2Ag2Te3S", "space_group": "Cm", "property": "large polarons", "method": {"name": "r²SCAN+rVV10, by Fröhlich's model and Feynman's solution of it, from the band masses, the Born charges and the vibrations at Γ, with the response to a field in r²SCAN", "program": "dft", "known_error": "In our tests on six simple semiconductors and halides, the electrons' coupling lay within 20% of the value that follows from measurements in five (listed by Devreese, arXiv:cond-mat/0004497) and was half of it in CuCl (whose measured phonon we took from memory), and holes, edges of d or f bands and compounds of Pb, Bi or Po weren't tested."}, "notes": ["Spin–orbit coupling is left out. Where the edge is made of the p, d or f levels of Te, it can change a mass severalfold, and the other values change with the mass.", "Masses are in electron masses, at the polar phonons' energy from each band edge, and α is the Fröhlich coupling. The model leaves out short-range forces, which can trap a carrier whatever its α.", "The remaining notes are on the crystal's structure and ground state.", "r²SCAN+rVV10 puts Cu's and Ag's filled d levels too high, so such a compound's gap is typically 0.6 to 1.1 eV too narrow, and can close."], "caution": "Some of these results are doubtful; see the notes after them.", "values": {"electron_frohlich_coupling": 1.19, "electron_polaron_binding_meV": 28, "electron_polaron_mass_m_e": 0.86, "hole_frohlich_coupling": 0.801, "hole_polaron_binding_meV": 19, "hole_polaron_mass_m_e": 0.44, "mean_longitudinal_polar_phonon_meV": 23}, "structure": {"cell": {"a": 9.536, "b": 10.269, "c": 4.445, "beta": 91.05}, "sites": [["Ag", "4b", 0, 0.2465, 0], ["Y", "2a", 0.2502, 0, 0.17], ["Y", "2a", 0.7044, 0, 0.7435], ["Te", "2a", 0.9336, 0, 0.251], ["Te", "4b", 0.2469, 0.2061, 0.6768], ["S", "2a", 0.5349, 0, 0.227]], "relaxed_in": "r²SCAN+rVV10", "starting_structure": "a calculated one from the Open Quantum Materials Database"}, "ground_state": {"method": "r²SCAN+rVV10", "program": "dft", "energy_above_hull_meV_per_atom": 49, "magnetic_order": "none"}, "notes_on_the_results": {"notes": ["ε∞ is 9.43 and ε₀ is 18.7, and 1/ε∞ − 1/ε₀, as a mean over directions, is 0.0526. The longitudinal polar modes that screen most lie between 16 and 36 meV.", "Electrons, at Γ: the conductivity mass is 0.66, and α uses ⟨√m⟩² = 0.85. Summed over the polar modes, α is 1.19, and with a mean phonon of 23 meV the length √(ħ/2mω) is 13.9 Å. The polaron is bound by 28.2 meV, and its mass is 0.86. With the band's anisotropy, the coupling is taken to add to the polaron's mass as α = 1.48 would in a round band. By direction and band, the masses run from about 0.38 to 4.4 or more, so one mass stands for them only roughly.", "Holes, at Γ: the conductivity mass is 0.38, and α uses ⟨√m⟩² = 0.38. Summed over the polar modes, α is 0.80, and with a mean phonon of 23 meV the length √(ħ/2mω) is 20.6 Å. The polaron is bound by 19.0 meV, and its mass is 0.44.", "With so narrow a calculated gap, ε∞ and a light band's mass can be far off, and the polarons' values with them."]}, "run_times": {"this_property": ["r²SCAN+rVV10 finite-difference Γ-point phonons with their ground state (8 atoms, 120 k-points): 8.8 min on 16 vCPUs (Intel Xeon).", "r²SCAN DFPT permittivity and Born charges with their ground state (8 atoms, 120 k-points, 480-point k-mesh for the field's response in a reduced basis): 5.2 min on 16 vCPUs (Intel Xeon).", "r²SCAN+rVV10 single point with band energies (8 atoms, 120 k-points, bands at 105 k-points): 29 s on 16 vCPUs (AMD EPYC).", "Together these used 3.9 vCPU-hours."]}}